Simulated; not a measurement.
{"step": "Al(CH3)Cl* → AlCl* + CH3*", "face": "Al₃Sc(111)", "about": "Part of a network of reactions for the thermal atomic layer deposition of Al3Sc on itself. The slab was cut from the crystal at rev-vdW-DF2's lattice (a = 4.094 Å), and is 7.3 Å thick, with its lowest 50% of atoms held and Al and Sc outermost. In rev-vdW-DF2 it had the lowest surface energy of 9 endings of 5 low-index faces that aren't polar, each in its smallest cell, at chemical potentials midway between those of the film's equilibria with its two neighbouring solids. In rev-vdW-DF2's tests of this slab with Cl, CO and an adatom, a finer k-mesh than the energies' moved an energy of adsorption by up to 0.03 eV (2.3%), a wider cell (where the site was the same) by 0.04 eV (2.8%), and more held layers by 0.11 eV (7.6%), where the percentages are of those energies' mean size.", "method": "Plane-wave PAW DFT in our DFT code. rev-vdW-DF2 made the structures and vibrations, from starts that learned potentials proposed, and r²SCAN+rVV10, optB88-vdW and RPBE are single points on those structures. optB88-vdW is close kin to rev-vdW-DF2, so their agreement shows little, and RPBE has no dispersion, so it binds large fragments too weakly. A star marks what is adsorbed. Each fragment is alone in its cell on a clean face, where a film that grows is crowded and rough. Energies are electronic, with no zero-point energy unless they say so. The slab is Al48Sc16, with its lowest 32 atoms held, in a cell of 1.16 nm² by 25 Å, with a dipole correction. Its k-mesh is 2×2 shifted for structures and 3×3 shifted for energies, which are extrapolated from a Gaussian smearing of 0.2 eV. Each energy had a search for lower electronic states. rev-vdW-DF2's also tested for a magnet, and the other methods have spin only where it found one. Wavenumbers are with the slab held still, so by the reduced mass the stretch of a bond to one of its atoms is too low, by up to about half where that atom is much the lighter. Reactants and products are each at their lowest found, and apart, from runs that aren't among those timed here. Atoms count as bonded within 1.22 times the sum of their covalent radii plus 0.1 Å, and hollows of different stacking aren't told apart.", "search": "The learned potential PET-MAD began 18 scans and 40 guesses with the bonds half made, and refined the lowest, which it also tried at 24 other places. Another learned potential climbed from 32 copies of the lowest tops. DFT tried 4 of the lowest paths, and a lower one may exist. Moves between sites and conformers are taken to be faster than the step. One calculator jumped between all these structures, which is the likely cause of any warning on its trajectory's energy.", "known_errors": ["Against 15 barriers of small molecules on Ru, Rh, Ir and NiAl, derived from measurements (three are those of functionals that match molecular beams, one of them RPBE), the mean absolute error was 0.41 eV (46% of the mean size) in rev-vdW-DF2, 0.50 (55%) in r²SCAN+rVV10, 0.35 (39%) in optB88-vdW and 0.16 (18%) in RPBE. On average rev-vdW-DF2 put the 7 from the gas 0.56 eV (77%) too low, the 5 splittings on the surface 0.29 eV (31%) too low and the 3 recombinations 0.28 eV (22%) too high. In rev-vdW-DF2, 29 differences between them of over 0.2 eV (0.87 on average) were 58% off, and 86% had the right sign. So rev-vdW-DF2 missed our pass mark (0.2 eV and 25%, with differences under 50% off and 85% right in sign). RPBE met it. Trends between faces are barely tested. No measured case had a halogen, a precursor or a large ligand, or was on Mo or a silicide.", "In all 26 whole reactions that were checked against tabulated enthalpies (of metal halides, carbonyls and RuO₄), all four methods put the way from the gaseous precursor to the film too far uphill, by a mean 1.6 to 1.9 eV a molecule (47% to 57% of the mean size). Their spread doesn't show this error, and how it's shared among the steps is unknown.", "A random 162 steps were searched again on PET-MAD alone, about three times as hard and from another seed. In rev-vdW-DF2 its top was over 0.1 eV lower (about 14% of a typical barrier) in 24, and that much higher in 11. Only 10 of the lower ones were converged saddles that lead to the products, and those were at most 0.5 eV lower.", "As a test of the program alone, VASP made r²SCAN+rVV10 single points on the same structures for 1099 steps of smaller fragments without spin. Its barriers differed from our DFT code's by a mean 0.004 eV (0.6% of their mean size), and by at most 0.03."], "outcome": "The top is a saddle that was converged on DFT's forces, with a negative curvature along its mode. DFT relaxations from its two sides gave the structures before and after it. Those could stop at 0.05 eV/Å, so either may be a shelf and no true minimum.", "top_above_the_reactants_eV": {"rev-vdW-DF2": 1.13, "r²SCAN+rVV10": 1.14, "optB88-vdW": 1.16, "RPBE": 1.19, "range": "0.06 eV, 5% of their mean size (0.03 eV without RPBE)"}, "reaction_energy_eV": {"rev-vdW-DF2": 0.38, "r²SCAN+rVV10": 0.28, "optB88-vdW": 0.42, "RPBE": 0.36, "range": "0.14 eV, 39% of their mean size (0.14 eV without RPBE)", "signs": "agree"}, "rates": {"about": "By transition-state theory, at kT/h over the highest in free energy of the top and the two sides, with no tunnelling, diffusion or count of equivalent paths. Where two fragments meet, a constant is per site, and is to be multiplied by both coverages. The adsorbate's atoms vibrate harmonically on a rigid slab, with imaginary modes and those under 50 cm⁻¹ raised to that, which understates the entropy of what is loosely bound.", "°C": [200, 300, 400], "forward": {"rev-vdW-DF2_zero_point_change_to_the_top_eV": -0.03, "rev-vdW-DF2_prefactor_over_the_top_at_300_°C_per_s": "1.0e+12", "log10_rate_constant_per_s": {"rev-vdW-DF2": [0.3, 2.3, 3.8], "r²SCAN+rVV10": [0.2, 2.3, 3.7], "optB88-vdW": [-0.1, 2.0, 3.5], "RPBE": [-0.3, 1.8, 3.3], "range": [0.6, 0.5, 0.5], "range_without_RPBE": [0.4, 0.3, 0.3]}}, "backward": {"rev-vdW-DF2_zero_point_change_to_the_top_eV": -0.02, "rev-vdW-DF2_prefactor_over_the_top_at_300_°C_per_s": "3.2e+12", "log10_rate_constant_per_s": {"rev-vdW-DF2": [4.7, 6.1, 7.1], "r²SCAN+rVV10": [3.5, 5.1, 6.2], "optB88-vdW": [4.7, 6.1, 7.1], "RPBE": [3.9, 5.4, 6.5], "range": [1.2, 1.0, 0.9], "range_without_RPBE": [1.2, 1.0, 0.9]}}}, "in_rev-vdW-DF2": {"apart": {"Al(CH3)Cl*": "Al to 2 Al and 1 Sc; Cl to 1 Sc", "AlCl*": "Al to 3 Al", "CH3*": "C to 1 Al and 1 Sc; H to 1 Sc"}, "along_the_path": {"before": {"eV_against_the_top_on_the_structures_mesh": -1.17, "parting_Al1–C2_Å": 1.96, "bonded": "Al to 2 Al and 1 Sc; Cl to 1 Sc"}, "top": {"eV_against_the_top_on_the_structures_mesh": 0.0, "parting_Al1–C2_Å": 2.57, "bonded": "Al to 3 Al and 1 Sc; C to 1 Al and 1 Sc; H to 1 Sc"}, "after": {"eV_against_the_top_on_the_structures_mesh": -0.36, "parting_Al1–C2_Å": 4.83, "bonded": "Al to 2 Al and 1 Sc; C to 1 Al and 1 Sc; H to 1 Sc"}}, "at_the_top": {"bonds_to_the_slab_Å": {"Al1–Al(s)": [2.56, 2.63, 2.96], "Al1–Sc(s)": [3.17], "C2–Al(s)": [2.17], "C2–Sc(s)": [2.78], "H5–Sc(s)": [2.25]}, "own_bonds_Å": {"C2–H3": 1.11, "C2–H4": 1.1, "C2–H5": 1.12, "Al1–Cl6": 2.14}, "bader_charge_e": -1.0, "bader_charges_e": {"Al1": 0.61, "C2": -0.77, "H3": -0.01, "H4": 0.04, "H5": -0.06, "Cl6": -0.81}, "work_function_eV": {"clean": 4.43, "with_it": 4.65}, "d_band_centre_of_the_bonded_atoms_when_clean_eV": 1.95, "largest_move_of_a_slab_atom_Å": 0.33, "wavenumbers_cm-1": "111i 38 61 130 156 174 193 212 345 494 583 680 1256 1342 1395 2768 2852 2946", "structure_Å": "Al1 0.00 0.00 1.79; C2 -2.55 0.30 1.98; H3 -1.89 0.01 2.83; H4 -3.10 1.17 2.38; H5 -3.28 -0.55 2.00; Cl6 0.45 -0.17 3.88; Sc(s) 2.20 -1.23 -0.13; Al(s) -0.65 -1.54 -0.24; Al(s) -2.06 1.27 0.10; Al(s) 0.91 1.43 -0.13; Sc(s) -3.51 -1.22 -0.14"}}, "run_times": ["a search for a fragment's poses with the learned potential PET-MAD (70 atoms): 657 s on 16 vCPUs (AMD EPYC).", "a search for a step's saddles with the learned potential PET-MAD (70 atoms): 1,227 s on 16 vCPUs (AMD EPYC).", "rev-vdW-DF2 search for a saddle and its ends in our DFT code, with the learned potential PET-MAD choosing the steps, 2 runs (70 atoms): 421 to 640 s each on 16 vCPUs (AMD EPYC).", "rev-vdW-DF2 relaxation of a slab in our DFT code (64 atoms): 17 s on 16 vCPUs (AMD EPYC).", "rev-vdW-DF2 single point on a slab in our DFT code, with a search for lower electronic states, 3 runs (64 to 70 atoms): 14 to 207 s each on 16 vCPUs (AMD EPYC).", "r²SCAN+rVV10 single point on a slab in our DFT code, with a search for lower electronic states, 2 runs (64 to 70 atoms): 59 to 124 s each on 16 vCPUs (AMD EPYC).", "optB88-vdW single point on a slab in our DFT code, with a search for lower electronic states, 2 runs (64 to 70 atoms): 23 to 33 s each on 16 vCPUs (AMD EPYC).", "RPBE single point on a slab in our DFT code, with a search for lower electronic states, 2 runs (64 to 70 atoms): 12 to 48 s each on 16 vCPUs (AMD EPYC).", "searches for saddles and their ends with a learned potential, and not DFT (70 atoms): 24 s on one shared H100.", "rev-vdW-DF2 force constants of an adsorbate by finite differences in our DFT code (70 atoms): 434 s on 16 vCPUs (AMD EPYC)."]}